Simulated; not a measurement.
{"material": "amorphous Nd₀.₈B₀.₂O₁.₂₉N₀.₁₄ on Ge", "family": "amorphous insulators on silicon, germanium and other cubic channels", "design": {"channel": "Ge", "host": "Nd", "guest": "B", "share": 0.2, "nitrogen": 0.1}, "what": "one cell of amorphous Nd₀.₈B₀.₂O₁.₂₉N₀.₁₄", "formula": "Nd32B8N6O51", "method": "Quenched from the melt with the learned potential PET-MAD, which also gave the vibrations, and relaxed with its cell in r²SCAN (our DFT code). The gap with vibrations is from one snapshot, so its difference from the gap at rest is noisy. A gap is at Γ. It passes over one filled level for every 20 anions, and up to as many empty ones that are spread over fewer than ten atoms. The optical permittivity is from r²SCAN in VASP.", "check_against_measurements": {"summary": "This method failed its check, against internal photoemission from one group on 12 channels and photoemission from seven groups on silicon. Between channels, a change in the insulator's conduction edge over the channel's valence edge was 0.68 eV off (root mean square), where 0.5 was allowed and predicting no change gives 0.70. A change of insulator was 0.69 eV off for electrons, against 0.64, and 0.87 for holes, against 0.92. Without silica, both were about twice as far off as predicting no change. Against internal photoemission, the conduction edges of insulators other than silica lay 0.5 eV too low on silicon, on average, and 0.5 eV too high on germanium. Barriers for holes were 0.7 eV too high on average, and Al₂O₃'s and HfO₂'s on silicon 0.9 to 2.3 eV too high. Nine of the alloy channels weren't compared, SiGe among them. The channel's gap, which the barrier for electrons subtracts, is unchecked, as are the density, the permittivity and the bonds.", "properties": {}}, "known_limit": "Where our DFT code holds a lanthanide's 4f shell in the core, it uses pslibrary's PAW files with an added f projector. That projector was set by agreement with VASP, so a repeat in VASP isn't wholly independent.", "caveats": ["The learned potential treated Nd as La. DFT has Nd with its 4f shell in the core, so the edges leave out any 4f levels.", "By our own rule, a cell is partly crystallised if its cations' strongest Bragg peak is over half a perfect crystal's. Glassy ones have 0.15 to 0.4 of it, and some lie between.", "The hybrid's gaps of these glasses can miss those of real films by about 2 eV either way. Silica's is 9.9 eV against a measured 8.9 (Afanas'ev and Stesmans, 2000)."], "quench_ps": 13.8, "partly_crystallised": false, "density_g_cm3": 6.161, "optical_permittivity_zz": 4.181, "gap_ev": {"r2scan": 3.129, "hse06": 3.91, "dielectric_dependent_pbe0": 4.552, "dielectric_dependent_pbe0_with_vibrations": 4.58}, "cations": {"B": {"anions_around": 2.875, "median_bond_angstrom": 1.383}, "Nd": {"anions_around": 6.469, "median_bond_angstrom": 2.429}}, "largest_force_left_ev_angstrom": 0.092, "structure_from_learned_potential": {"lattice_angstrom": [[11.715, 0.0, 0.0], [0.0, 11.715, 0.0], [0.0, 0.0, 11.715]], "sites_fractional": [["O", 0.983, 0.689, 0.6014], ["Nd", 0.7593, 0.6154, 0.2411], ["B", 0.7409, 0.4071, 0.1045], ["B", 0.1466, 0.1667, 0.2391], ["O", 0.5626, 0.6874, 0.265], ["O", 0.8542, 0.8859, 0.7083], ["O", 0.7133, 0.3259, 0.0145], ["Nd", 0.8939, 0.2094, 0.1131], ["O", 0.7903, 0.8299, 0.1781], ["Nd", 0.141, 0.9739, 0.0273], ["O", 0.7275, 0.7113, 0.4292], ["Nd", 0.4347, 0.536, 0.2762], ["Nd", 0.1621, 0.9761, 0.4989], ["O", 0.3737, 0.3234, 0.232], ["O", 0.0543, 0.4174, 0.4359], ["O", 0.6468, 0.4549, 0.1586], ["O", 0.1586, 0.4794, 0.0294], ["Nd", 0.8189, 0.9256, 0.0097], ["O", 0.6227, 0.8867, 0.9407], ["O", 0.537, 0.9334, 0.2596], ["O", 0.5253, 0.3511, 0.3575], ["B", 0.759, 0.6797, 0.968], ["O", 0.0106, 0.9565, 0.8724], ["Nd", 0.3341, 0.8667, 0.8339], ["O", 0.6438, 0.1274, 0.4856], ["Nd", 0.6602, 0.8121, 0.7524], ["Nd", 0.98, 0.8397, 0.2551], ["N", 0.6874, 0.6324, 0.6161], ["O", 0.5404, 0.1272, 0.7826], ["Nd", 0.5271, 0.8029, 0.4235], ["O", 0.4549, 0.3094, 0.981], ["O", 0.1544, 0.1163, 0.3443], ["Nd", 0.1898, 0.6405, 0.4539], ["N", 0.3154, 0.2136, 0.6399], ["Nd", 0.2332, 0.6676, 0.0784], ["Nd", 0.0025, 0.7575, 0.7869], ["Nd", 0.1962, 0.5095, 0.8102], ["O", 0.4928, 0.3943, 0.5987], ["N", 0.8587, 0.4374, 0.117], ["Nd", 0.5419, 0.4971, 0.9718], ["O", 0.0906, 0.8002, 0.1023], ["O", 0.3424, 0.848, 0.0432], ["O", 0.7255, 0.1085, 0.8679], ["Nd", 0.3778, 0.0523, 0.278], ["Nd", 0.4289, 0.0507, 0.5886], ["Nd", 0.9329, 0.4905, 0.5803], ["Nd", 0.8823, 0.4144, 0.8922], ["O", 0.0378, 0.0987, 0.6056], ["O", 0.9568, 0.2361, 0.8916], ["Nd", 0.2619, 0.3119, 0.0514], ["O", 0.0024, 0.5089, 0.7723], ["O", 0.4293, 0.6072, 0.0825], ["O", 0.4009, 0.5054, 0.8239], ["O", 0.8574, 0.3, 0.5619], ["O", 0.7085, 0.0888, 0.6713], ["Nd", 0.5311, 0.8022, 0.1013], ["Nd", 0.7174, 0.042, 0.3052], ["Nd", 0.4278, 0.3074, 0.7737], ["N", 0.8388, 0.7186, 0.9018], ["O", 0.7527, 0.5132, 0.451], ["O", 0.6789, 0.6501, 0.0371], ["O", 0.0915, 0.8189, 0.4259], ["O", 0.9507, 0.6409, 0.2911], ["B", 0.4806, 0.2862, 0.2695], ["Nd", 0.5841, 0.1614, 0.0159], ["Nd", 0.9693, 0.212, 0.4325], ["Nd", 0.6665, 0.3319, 0.5072], ["O", 0.7568, 0.4589, 0.7236], ["O", 0.735, 0.0818, 0.1088], ["O", 0.5308, 0.1904, 0.2213], ["O", 0.2576, 0.5175, 0.6113], ["N", 0.2305, 0.576, 0.2723], ["O", 0.3966, 0.16, 0.4297], ["O", 0.9693, 0.02, 0.1209], ["O", 0.2598, 0.9686, 0.6734], ["O", 0.893, 0.9858, 0.3962], ["Nd", 0.9047, 0.084, 0.7543], ["B", 0.6702, 0.0417, 0.5616], ["B", 0.7208, 0.6164, 0.4997], ["Nd", 0.1762, 0.1465, 0.7626], ["O", 0.8253, 0.2123, 0.3011], ["O", 0.1974, 0.7178, 0.853], ["O", 0.4675, 0.7952, 0.7033], ["O", 0.2403, 0.3151, 0.8547], ["N", 0.6532, 0.9255, 0.5461], ["O", 0.0767, 0.2589, 0.2179], ["Nd", 0.0473, 0.4783, 0.2362], ["B", 0.6933, 0.5568, 0.7156], ["O", 0.6247, 0.5946, 0.8045], ["B", 0.6543, 0.1076, 0.7762], ["Nd", 0.3272, 0.3323, 0.4866], ["Nd", 0.4488, 0.5938, 0.6488], ["Nd", 0.8626, 0.8344, 0.5205], ["O", 0.2748, 0.0537, 0.9013], ["O", 0.3581, 0.9289, 0.4377], ["O", 0.4023, 0.6428, 0.4543], ["O", 0.2168, 0.1277, 0.152]]}, "structure_after_r2scan": {"lattice_angstrom": [[11.463, 0.527, -0.031], [0.527, 11.287, -0.363], [-0.031, -0.363, 11.707]], "sites_fractional": [["O", 0.0251, 0.6775, 0.606], ["Nd", 0.7654, 0.6395, 0.2396], ["B", 0.7645, 0.4341, 0.1021], ["B", 0.1133, 0.1587, 0.2493], ["O", 0.5566, 0.6895, 0.2648], ["O", 0.8706, 0.8826, 0.7011], ["O", 0.7564, 0.3628, 0.9989], ["Nd", 0.8583, 0.2192, 0.1403], ["O", 0.8046, 0.8361, 0.1938], ["Nd", 0.1424, 0.9787, 0.0271], ["O", 0.7359, 0.6895, 0.4393], ["Nd", 0.4282, 0.5415, 0.2668], ["Nd", 0.1711, 0.984, 0.5127], ["O", 0.3195, 0.3554, 0.2333], ["O", 0.1108, 0.4509, 0.4507], ["O", 0.6614, 0.4711, 0.1586], ["O", 0.1394, 0.4655, 0.0465], ["Nd", 0.8528, 0.921, 0.0252], ["O", 0.5367, 0.8897, 0.928], ["O", 0.5313, 0.9341, 0.2443], ["O", 0.509, 0.3395, 0.3078], ["B", 0.7512, 0.6934, 0.9598], ["O", 0.0042, 0.9577, 0.8838], ["Nd", 0.3595, 0.8734, 0.8173], ["O", 0.6383, 0.1163, 0.4796], ["Nd", 0.6703, 0.8134, 0.746], ["Nd", 0.0027, 0.8377, 0.2666], ["N", 0.7732, 0.624, 0.6327], ["O", 0.5349, 0.0967, 0.7641], ["Nd", 0.52, 0.7864, 0.4378], ["O", 0.4812, 0.2929, 0.9598], ["O", 0.1323, 0.0792, 0.3359], ["Nd", 0.1883, 0.6433, 0.4699], ["N", 0.2958, 0.2207, 0.6268], ["Nd", 0.2144, 0.6641, 0.0806], ["Nd", 0.0087, 0.7559, 0.7948], ["Nd", 0.2357, 0.5335, 0.8092], ["O", 0.4978, 0.3567, 0.5829], ["N", 0.8793, 0.4555, 0.1422], ["Nd", 0.5673, 0.4806, 0.9623], ["O", 0.0503, 0.8037, 0.0738], ["O", 0.3063, 0.868, 0.1077], ["O", 0.7167, 0.0567, 0.8595], ["Nd", 0.3486, 0.0318, 0.2633], ["Nd", 0.4355, 0.0702, 0.5569], ["Nd", 0.962, 0.4872, 0.6098], ["Nd", 0.9531, 0.4244, 0.9298], ["O", 0.0291, 0.1106, 0.6152], ["O", 0.999, 0.2303, 0.8768], ["Nd", 0.28, 0.2861, 0.0374], ["O", 0.0368, 0.5388, 0.7979], ["O", 0.4207, 0.5998, 0.0695], ["O", 0.4382, 0.4936, 0.8118], ["O", 0.85, 0.3407, 0.5168], ["O", 0.7167, 0.099, 0.6643], ["Nd", 0.5003, 0.7893, 0.1014], ["Nd", 0.7064, 0.0138, 0.294], ["Nd", 0.4341, 0.2949, 0.7585], ["N", 0.8248, 0.7424, 0.898], ["O", 0.6353, 0.5328, 0.4963], ["O", 0.6778, 0.6585, 0.0303], ["O", 0.0862, 0.8292, 0.4509], ["O", 0.9519, 0.6565, 0.3196], ["B", 0.4268, 0.2859, 0.2422], ["Nd", 0.5494, 0.0974, 0.9954], ["Nd", 0.9397, 0.1753, 0.4335], ["Nd", 0.655, 0.3251, 0.4524], ["O", 0.8213, 0.4623, 0.7653], ["O", 0.7181, 0.0755, 0.1013], ["O", 0.4446, 0.1842, 0.1673], ["O", 0.2802, 0.526, 0.6243], ["N", 0.2155, 0.6188, 0.2641], ["O", 0.3839, 0.1691, 0.4012], ["O", 0.9709, 0.0393, 0.135], ["O", 0.2743, 0.9779, 0.6789], ["O", 0.8817, 0.9758, 0.3998], ["Nd", 0.9051, 0.0813, 0.7632], ["B", 0.6744, 0.0354, 0.5592], ["B", 0.7167, 0.6116, 0.5231], ["Nd", 0.1788, 0.1616, 0.7673], ["O", 0.7793, 0.2044, 0.3122], ["O", 0.2184, 0.7449, 0.8572], ["O", 0.4849, 0.7775, 0.676], ["O", 0.2518, 0.3329, 0.8502], ["N", 0.6513, 0.9169, 0.5547], ["O", 0.0287, 0.2524, 0.265], ["Nd", 0.0647, 0.4773, 0.2505], ["B", 0.7463, 0.5536, 0.7325], ["O", 0.6442, 0.593, 0.7906], ["B", 0.6539, 0.0849, 0.7639], ["Nd", 0.3053, 0.3468, 0.4859], ["Nd", 0.4801, 0.5673, 0.6356], ["Nd", 0.8821, 0.8065, 0.5189], ["O", 0.2863, 0.0785, 0.9242], ["O", 0.3583, 0.9278, 0.435], ["O", 0.3986, 0.6305, 0.4527], ["O", 0.1871, 0.1453, 0.1562]]}, "run_times": ["r²SCAN and HSE06 on the channel's crystal in our DFT code (8 atoms): 44 s on 16 vCPUs (Intel Xeon).", "melt, quench and vibrations of the glass with PET-MAD, 6 runs (97 atoms): 2,103 to 2,164 s each on 4 vCPUs (AMD EPYC).", "r²SCAN relaxation of the glass in our DFT code, 6 runs (97 atoms): 288 to 795 s each on 16 vCPUs (AMD EPYC).", "levels of the glass in our DFT code, once with HSE06 and twice with dielectric-dependent PBE0, 6 runs (97 atoms): 206 to 403 s each on 16 vCPUs (AMD EPYC, Intel Xeon).", "melt and quench of the insulator on the channel with PET-MAD, 10 runs (225 atoms): 506 to 1,384 s each on 16 vCPUs (AMD EPYC, Intel Xeon).", "r²SCAN relaxation of the stack in our DFT code, 10 runs (225 atoms): 424 to 738 s each on 16 vCPUs (AMD EPYC)."]}